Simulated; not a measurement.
{"film": "amorphous In–Ga–Zn oxide (In:Ga:Zn = 1:4:1)", "defect": "an oxygen vacancy", "method": "Plane-wave PAW DFT in VASP 6.6.1, with the potentials In_d, Ga_d_GW, Zn, O and H, at 450 eV, in a periodic amorphous cell of about 72 metal atoms, made self-consistent at the one k-point (¼, ¼, ¼). Each run begins with a rough one in PBEsol, which in a charged cell gives a BRMIX warning, as it starts from neutral atoms. Every run is a single point at a structure that r²SCAN relaxed in our DFT code, in a cell that a learned potential had quenched. A defect's structure is a minimum from a search about one site. It needn't be the lowest there, nor its charge the stable one. The cell has one defect for about 100 O, and a uniform background cancels any charge. Its O are matched to the perfect film's by the least movement, which also names any vacant site, and a distance from the defect is from the nearest of that site and its H. r²SCAN and LAK are meta-GGAs, and HSE06 is a screened hybrid. A shift is a core electron's binding energy, as XPS sees it, less its element's mean in the perfect cell. An initial-state shift has no hole, and is that of the depth of r²SCAN's 1s level, for the metals too. A shift with the hole comes from the cost in total energy of taking an electron from one atom's O 1s, In 3d, Ga 2p or Zn 2p shell and out of the cell, while the valence electrons relax, without spin, and the atoms and the other core electrons are held. That cost less the 1s level's depth is set against its mean over eight O, or two atoms of that metal, drawn at random from the perfect cell, and the difference is added to the initial-state shift. A defect's cell is aligned with the perfect one on the levels of the half of the atoms that lie furthest from the defect. The atoms described are any hydroxyl's O, the nearest metal to any H on metal and, where electrons are trapped, the nearby metal or pair of metals whose spheres gain most s electrons in r²SCAN. Beside an H, those must also match the metals that hold the electrons in our DFT code. If that leaves no O or no metal, the most changed one is added, which is that within 4 Å whose 1s level the defect moves most, up or down. In, Ga and Zn count as bonded to O within 2.65, 2.35 and 2.5 Å, and to H within 2.45, 2.2 and 2.25, and H to O within 1.3.", "film's_making": "The film is modelled by 8 cubic, periodic and stoichiometric cells of 174 atoms, with no surface and no hydrogen of their own. A learned potential cooled each from a melt, at 10 K/ps from 1,900 to 700 K, at no pressure. r²SCAN relaxed the cells to zero pressure, though a cube keeps a shear stress of about 1 GPa, and aged them: it put a vacancy (neutral, and +2) or a proton at each O, or a hydride beside each metal atom, relaxed, undid that and relaxed again, and kept any form that was over 0.04 eV lower with no O–O or metal–metal bond. A wider search can still find lower ones. A sputtered or ALD film isn't made so, and its structure may differ.", "known_errors": "An initial-state shift can have the wrong sign beside a defect: in our first 450 or so defects, r²SCAN's hole added 0.4 to 1.0 eV at a hydroxyl, and took 0.3 to 1.0 eV from a metal with trapped electrons, 0.2 ± 0.1 from a hydride's metal and 0.1 ± 0.2 from an O beside a vacancy. Beside a charged defect that was alone, with no free carriers, the shifts would be roughly 0.2 eV higher for each positive charge and lower for each negative one, which can be 100% of them, and that isn't added. The few drawn atoms leave the zero of the shifts with a hole unsure by about 0.04 eV, or 8% of a shift of 0.5 eV. In five defects' cells, a cutoff of 600 eV or four k-points moved r²SCAN's shifts by at most 0.01 eV, or 2% of their mean size. Between gases, such shifts were within about 5% of those of PySCF with all electrons, though each metal had only two or three gases. No larger cell was tried, and no second code has repeated a film.", "lab_check": "Against hydroxyls' measured O 1s shifts in eight crystalline hydroxides and oxyhydroxides, r²SCAN's were 14% (0.16 eV) off on average, mostly too small, which passes our bar of 25%. LAK's and HSE06's were 12% off. In amorphous InGaZnO₄, ZnGa₂O₄ and ZnAl₂O₄, seven separations of O 1s from a metal's line, less the same in that metal's own oxide, were 92% (0.23 eV) off in r²SCAN, which misses that bar, though the sources themselves scatter by 0.1 to 0.3 eV. The shifts of metal–metal bonds in GaSe and InSe had the right sign and were 33% too small, but are too few for a test. No shift at a vacancy or a hydride was checked.", "series": "XPS shifts: oxygen vacancies in amorphous In–Ga–Zn oxide (In:Ga:Zn = 1:4:1)", "cell": {"name": "cell 7, site 128", "atoms_with_no_defect": "In12 Ga48 Zn12 O102", "side_Å": 12.89, "film's_density_g/cm³": 5.53}, "charge": "0", "metals_about_the_vacant_site_in_the_perfect_film": "Ga3", "atoms_within_4_Å_of_the_defect_or_described_below,_by_their_numbers_in_this_cell,_xyz_in_Å": "the vacant site: 0.00 0.00 0.00; Ga 24: -0.86 -1.03 0.62; Ga 40: -0.82 1.33 0.02; Ga 34: 1.29 -0.65 -2.13; O 139: 0.43 2.53 -0.74; O 120: 0.24 -2.54 0.81; O 121: 2.22 0.71 -1.34; O 163: -0.98 1.70 1.98; O 100: -0.11 -1.86 -2.11; O 167: -2.00 -1.06 2.12; O 130: -2.25 1.84 -1.12; O 98: -2.22 -2.19 -0.31; O 82: 0.29 -0.55 3.37; O 99: 2.51 -1.26 1.99; Ga 21: 1.10 2.09 -2.52; Zn 64: 3.22 1.27 0.19; O 84: 0.62 0.51 -3.40; Ga 39: -1.96 -2.02 -2.20; Ga 47: -1.71 0.39 3.25; O 105: 2.54 -2.03 -1.93; Ga 53: 1.51 -2.79 2.09; Ga 36: 2.04 0.15 3.34; Ga 43: 0.25 2.70 2.88", "atoms": [{"line": "O 1s of atom 82", "is": "the most changed O within 4 Å", "neighbours_(and_how_many_O_each_metal_has)": "Ga at 1.84 Å (4 O), Ga at 1.89 Å (5 O), Ga at 2.22 Å (5 O)", "from_the_defect_Å": 3.43, "in_the_perfect_film": "Ga at 1.90 Å (4 O), Ga at 1.93 Å (4 O), Ga at 1.94 Å (5 O)", "moved_from_there_Å": 0.28, "initial-state_shift_in_r²SCAN_eV": -0.45, "of_which_the_change_from_the_perfect_film_eV": -0.89, "shift_with_the_hole_eV": {"r²SCAN": -0.5, "LAK": -0.5, "HSE06": -0.52}}, {"line": "Ga 2p of atom 24", "is": "a metal with a share of the trapped electrons", "neighbours": "O at 1.88, 1.89 and 2.01 Å; nearest metal Ga at 2.43 Å", "from_the_defect_Å": 1.48, "in_the_perfect_film": "O at 1.82, 1.83, 1.83 and 1.93 Å; nearest metal Ga at 2.90 Å", "moved_from_there_Å": 0.95, "s_electrons_gained_in_r²SCAN": 0.11, "initial-state_shift_in_r²SCAN_eV": -0.02, "of_which_the_change_from_the_perfect_film_eV": -0.09, "shift_with_the_hole_eV": {"r²SCAN": -0.42, "LAK": -0.43, "HSE06": -0.47}}, {"line": "Ga 2p of atom 40", "is": "a metal with a share of the trapped electrons", "neighbours": "O at 1.89, 1.89 and 1.99 Å; nearest metal Ga at 2.43 Å", "from_the_defect_Å": 1.57, "in_the_perfect_film": "O at 1.83, 1.85, 1.85 and 1.95 Å; nearest metal Ga at 3.07 Å", "moved_from_there_Å": 0.3, "s_electrons_gained_in_r²SCAN": 0.09, "initial-state_shift_in_r²SCAN_eV": 0.24, "of_which_the_change_from_the_perfect_film_eV": -0.11, "shift_with_the_hole_eV": {"r²SCAN": -0.13, "LAK": -0.15, "HSE06": -0.16}}], "other_atoms_within_4_Å": {"columns": "the atom (and its neighbours), its distance from the defect in Å, its initial-state shift in r²SCAN, and the change in that from the perfect film, in eV", "rows": ["Ga 34 (4 O, was 5 O) 2.58 -0.09 0.40", "O 139 (Ga3) 2.67 -0.05 -0.04", "O 120 (InGa2) 2.68 -0.06 -0.07", "O 121 (Ga2Zn) 2.69 -0.50 0.38", "O 163 (Ga3) 2.78 0.24 -0.70", "O 100 (InGa2) 2.81 -0.08 0.62", "O 167 (Ga2Zn) 3.10 -0.69 -0.57", "O 130 (Ga3) 3.11 -0.25 -0.19", "O 98 (InGa2Zn, was InGaZn) 3.13 0.22 0.79", "O 99 (Ga3) 3.44 0.42 0.14", "Ga 21 (5 O) 3.46 -0.28 0.16", "Zn 64 (4 O) 3.46 0.78 0.07", "O 84 (InGa2) 3.49 -0.20 0.22", "Ga 39 (4 O) 3.57 0.07 0.51", "Ga 47 (5 O, was 4 O) 3.70 -0.27 -0.47", "O 105 (InGa2) 3.78 0.32 0.32", "Ga 53 (4 O) 3.80 0.08 0.01", "Ga 36 (5 O) 3.91 0.14 -0.21", "Ga 43 (4 O) 3.96 -0.20 -0.35"]}, "initial-state_shifts_in_r²SCAN_of_the_cell's_101_O": {"mean_change_from_the_perfect_film_of_the_12_within_4_Å_eV": 0.0, "greatest_eV": {"here": 1.24, "at_the_same_sites_in_the_perfect_film": 1.22}, "number_over_+0.8_eV": {"here": 2, "at_the_same_sites_in_the_perfect_film": 3}}, "mean_seconds_for_one_hole_on_16_vCPUs,_with_the_last_two_starting_from_r²SCAN's_orbitals": {"the start in PBEsol": 288, "r²SCAN": 481, "LAK": 423, "HSE06": 2777}, "run_times": ["r²SCAN ground state, with core levels and field gradients, in VASP, 2 runs (173 to 174 atoms): 875 to 881 s each on 16 vCPUs (AMD EPYC, Intel Xeon).", "single points with a core hole in r²SCAN, then LAK, then HSE06, in VASP, 3 runs (173 atoms): 3,271 to 4,612 s each on 16 vCPUs (AMD EPYC, Intel Xeon).", "LAK ground state, with core levels and field gradients, in VASP (173 atoms): 1,466 s on 16 vCPUs (Intel Xeon).", "HSE06 ground state, with core levels and field gradients, in VASP (173 atoms): 3,493 s on 16 vCPUs (Intel Xeon)."]}